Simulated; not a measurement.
{"formula": "Mg8ZnN6", "space_group": "P6_3/mcm", "property": "Raman spectrum", "method": {"name": "harmonic modes at Γ, from force constants, Born charges and Raman tensors by perturbation theory in r²SCAN, with Placzek's formula for a powder's areas at 532 nm and 300 K, off resonance", "program": "The DFT code, with our own scripts for the modes, their symmetries and their areas", "known_error": "In our tests on 40 insulators, half of 110 measured Raman lines were met within 1.4%, and nine in ten within 7%; the line of largest area was the one that is measured strongest in 8 of 10 crystals (whose spectra we took from memory), and no efficiency was set against a measured one."}, "notes": ["Strongest means of largest area. Widths aren't calculated, and a narrow line may stand taller.", "Only a few kinds of bond are examined in naming a mode's motion, so it may also stretch others.", "The remaining notes are on the crystal's structure and ground state.", "The gap in r²SCAN is typically 20 to 30% too narrow, by our tests."], "caution": "Some of these results are doubtful; see the notes after them.", "values": {"lines_allowed_by_symmetry": 17, "strongest_line_cm-1": 605, "strongest_line_percent_of_area": 19, "strongest_line_efficiency_1e-9_per_cm_per_sr": 71, "total_efficiency_1e-9_per_cm_per_sr": 370, "lines": [{"frequency_cm-1": 122, "symmetry": "E2g", "area_percent_of_strongest": 31, "kinetic_energy_and_motion": "Zn 57%, Mg 24%, N 19%"}, {"frequency_cm-1": 214, "symmetry": "E2g", "area_percent_of_strongest": 26, "kinetic_energy_and_motion": "Mg 72%"}, {"frequency_cm-1": 252, "symmetry": "E1g", "area_percent_of_strongest": 6, "kinetic_energy_and_motion": "Mg 90%"}, {"frequency_cm-1": 276, "symmetry": "E2g", "area_percent_of_strongest": 48, "kinetic_energy_and_motion": "Mg 77%, Zn 19%"}, {"frequency_cm-1": 289, "symmetry": "E1g", "area_percent_of_strongest": 98, "kinetic_energy_and_motion": "Mg 100%"}, {"frequency_cm-1": 298, "symmetry": "E2g", "area_percent_of_strongest": 29, "kinetic_energy_and_motion": "Mg 94%"}, {"frequency_cm-1": 348, "symmetry": "E1g", "area_percent_of_strongest": 7, "kinetic_energy_and_motion": "Mg 84%, N 16%"}, {"frequency_cm-1": 370, "symmetry": "A1g", "area_percent_of_strongest": 3, "kinetic_energy_and_motion": "Mg 98%"}, {"frequency_cm-1": 384, "symmetry": "E2g", "area_percent_of_strongest": "<1", "kinetic_energy_and_motion": "Mg 91%"}, {"frequency_cm-1": 439, "symmetry": "E2g", "area_percent_of_strongest": 1, "kinetic_energy_and_motion": "Mg 81%"}, {"frequency_cm-1": 478, "symmetry": "E1g", "area_percent_of_strongest": 2, "kinetic_energy_and_motion": "N 95%; stretches Mg–N"}, {"frequency_cm-1": 491, "symmetry": "A1g", "area_percent_of_strongest": 58, "kinetic_energy_and_motion": "Mg 100%"}, {"frequency_cm-1": 494, "symmetry": "E2g", "area_percent_of_strongest": 2, "kinetic_energy_and_motion": "N 91%; stretches Mg–N"}, {"frequency_cm-1": 551, "symmetry": "E1g", "area_percent_of_strongest": 4, "kinetic_energy_and_motion": "N 79%, Mg 21%; stretches Mg–N"}, {"frequency_cm-1": 605, "symmetry": "E2g", "area_percent_of_strongest": 100, "kinetic_energy_and_motion": "N 70%, Mg 27%"}, {"frequency_cm-1": 615, "symmetry": "A1g", "area_percent_of_strongest": 87, "kinetic_energy_and_motion": "N 98%; stretches Zn–N"}, {"frequency_cm-1": 666, "symmetry": "E2g", "area_percent_of_strongest": 20, "kinetic_energy_and_motion": "N 74%, Mg 25%; stretches Mg–N"}], "optical_modes_by_where_symmetry_allows_them": {"Raman": "3A1g + 5E1g + 9E2g", "infrared": "6A2u + 9E1u", "neither Raman nor infrared": "2A1u + 3A2g + 3B1g + 5B1u + 5B2g + 2B2u + 6E2u"}, "mean_electronic_permittivity": 5.18}, "structure": {"cell": {"a": 5.941, "c": 12.168}, "sites": [["Mg", "4c", "1/3", "2/3", 0.25], ["Mg", "12k", 0.3288, 0, 0.0796], ["Zn", "2a", 0, 0, 0.25], ["N", "2b", 0, 0, 0], ["N", "4d", "1/3", "2/3", 0], ["N", "6g", 0.3304, 0, 0.25]], "relaxed_in": "r²SCAN", "starting_structure": "a calculated one from the Alexandria database"}, "ground_state": {"method": "r²SCAN", "program": "dft", "energy_above_hull_meV_per_atom": 51, "magnetic_order": "none"}, "notes_on_the_results": {"notes": ["The line at 289 cm⁻¹ is 98% as strong as the strongest, so a small error could make them change places.", "For the three strongest lines, the sites with at least 15% of the kinetic energy are: N3 (70%) and Mg1 (27%) in the E2g line at 605 cm⁻¹; Mg2 (100%) in the E1g line at 289 cm⁻¹; N3 (98%) in the A1g line at 615 cm⁻¹. An element's sites are numbered in the structure's order.", "With a least direct gap of only 1.53 eV in r²SCAN, the Raman strengths are rough, and in our test a gap of 1.2 eV gave ZnO the wrong strongest line. They grow fast as a gap narrows, so any error in the gap shows in them, and a laser of 2.33 eV that is near the real gap, or above it, gives other strengths, by resonance.", "The lowest frequency is too near zero to tell whether the crystal would distort, since for such a vibration a real one under 27 cm⁻¹ can't be told from an imaginary one.", "An imaginary mode, B1g at 8i cm⁻¹, isn't Raman-active, and so isn't among the lines.", "Its harmonic spectrum, by frozen waves, leaves it unsettled whether any mode is imaginary. The lowest came out at 8i cm⁻¹ at Γ."]}, "run_times": {"this_property": ["r²SCAN DFPT Γ-point phonons, permittivity and Born charges with their ground state (30 atoms, 75 k-points, further k-points of its own for the field's response): 7 s on one H100 GPU.", "r²SCAN DFPT Raman tensors and χ⁽²⁾ with their ground state (30 atoms, 32 k-points, 108-point k-mesh for the density and further k-points of its own for the field's response): 8.6 min on 16 vCPUs (Intel Xeon).", "Together these used 2.3 vCPU-hours and 7 s of an H100."]}}